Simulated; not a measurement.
{"formula": "Li8SiO6", "space_group": "P6_3cm", "property": "lattice thermal conductivity", "of": {"temperature_K": 300}, "method": {"name": "the phonons' Boltzmann equation with three-phonon, four-phonon and isotope scattering, and wave-like tunnelling between branches, on forces from r²SCAN", "program": "The DFT code, phono3py 4.13 and FourPhonon 1.3, with our own scripts for the force constants", "known_error": "In our test of r²SCAN near 300 K on 44 crystals that are bonded in three dimensions, it lay typically 13% above single crystals' measured values and 50% above polycrystals', and one in ten was off by a factor of 2."}, "notes": ["The conductivity is a mean over directions, for the perfect lattice as it is at 0 K, whether or not that survives to this temperature.", "The force constants were fitted to the forces in 48 randomly displaced supercells, with Born charges found by perturbation theory with r²SCAN.", "The strongest bonds set the cubic forces' share, which says little of a loosely held atom.", "The carriers' medians are weighted by the heat that each mode carries, and that of the free path needn't be the product of the other two. These medians follow whichever modes still carry the heat, so more scattering can raise them.", "Branches are counted from the lowest at each wavevector.", "The phonons' mesh has 147 wavevectors, and a listed mode's share of the heat is that of all its equivalent wavevectors together. The modes nearest Γ also stand for the longer waves that the mesh misses, so their shares, and those of the lowest frequencies, depend on the mesh.", "Tunnelling between branches is in the conductivity, and is left out of the shares of the heat and of the medians.", "An element's sites are numbered in the order in which the structure lists them.", "Wavevectors q are in the reciprocal axes of the conventional cell.", "The remaining notes are on the crystal's structure and ground state.", "The gap in r²SCAN is typically 20 to 30% too narrow, by our tests."], "values": {"conductivity_W_per_m_K": 8.7, "conductivity_by_axis_W_per_m_K": {"a": 9.1, "b": 9.1, "c": 7.8}, "isotopically_pure_conductivity_W_per_m_K": 8.8, "conductivity_in_100_nm_grains_W_per_m_K": 6.1, "conductivity_by_axis_within_one_100_nm_grain_W_per_m_K": {"a": 6.5, "b": 6.5, "c": 5.4}, "frequency_below_which_heat_is_carried_in_100_nm_grains_cm-1": {"50%": 117, "90%": 230}, "percent_of_heat_by_the_lowest_three_branches_in_100_nm_grains": 67, "lattice_thermal_diffusivity_mm2_per_s": 2.7, "isochoric_heat_capacity_MJ_per_m3_K": 3.15, "heat_carriers": {"median_free_path_nm": 31, "median_speed_km_per_s": 5.1, "median_lifetime_ps": 5.8, "percent_of_heat_capacity_that_carries_half_the_heat": 0.66}, "frequency_below_which_heat_is_carried_cm-1": {"50%": 102, "90%": 179}, "percent_of_heat_by_frequency_cm-1": {"0 to 100": 48, "100 to 150": 33, "150 to 200": 10, "200 to 250": 3, "250 to 300": 1, "over 300": 5}, "percent_of_heat_by_branch": {"1": 26, "2": 33, "3": 16, "4": 6, "5": 11, "6": 1, "7 to 90": 9}, "modes_that_carry_the_most_heat": [{"branch": 2, "at": "q = (1/7, 0, 0)", "equivalent_wavevectors": 6, "frequency_cm-1": 57, "speed_km_per_s": 5.5, "lifetime_ps": 23, "percent_of_heat": 9.7}, {"branch": 3, "at": "q = (1/7, 0, 0)", "equivalent_wavevectors": 6, "frequency_cm-1": 86, "speed_km_per_s": 8.1, "lifetime_ps": 8.3, "percent_of_heat": 7.5}, {"branch": 5, "at": "q = (1/7, 0, 1/3)", "equivalent_wavevectors": 12, "frequency_cm-1": 125, "speed_km_per_s": 7.8, "lifetime_ps": 4.5, "percent_of_heat": 7.0}, {"branch": 1, "at": "q = (1/7, 0, 0)", "equivalent_wavevectors": 6, "frequency_cm-1": 52, "speed_km_per_s": 5.1, "lifetime_ps": 18, "percent_of_heat": 6.7}, {"branch": 2, "at": "q = (1/7, 0, 1/3)", "equivalent_wavevectors": 12, "frequency_cm-1": 77, "speed_km_per_s": 5.1, "lifetime_ps": 9.8, "percent_of_heat": 6.6}, {"branch": 1, "at": "q = (1/7, 0, 1/3)", "equivalent_wavevectors": 12, "frequency_cm-1": 72, "speed_km_per_s": 4.8, "lifetime_ps": 6.5, "percent_of_heat": 3.8}, {"branch": 1, "at": "q = (0, 0, 1/3)", "equivalent_wavevectors": 2, "frequency_cm-1": 57, "speed_km_per_s": 5.3, "lifetime_ps": 22, "percent_of_heat": 3.7}, {"branch": 2, "at": "q = (0, 0, 1/3)", "equivalent_wavevectors": 2, "frequency_cm-1": 57, "speed_km_per_s": 5.3, "lifetime_ps": 22, "percent_of_heat": 3.7}], "heat_capacity_weighted_anharmonic_linewidth_percent_of_frequency": 2.1, "cubic_forces_at_classical_thermal_displacements_percent_of_harmonic": 19, "four_phonon_percent_of_heat_carrying_phonons_scattering": 4, "tunnelling_percent_of_conductivity": 9}, "structure": {"cell": {"a": 5.389, "c": 10.572}, "sites": [["Li", "4b", "1/3", "2/3", 0], ["Li", "6c", 0.3087, 0, 0.1416], ["Li", "6c", 0.3931, 0, 0.7822], ["Si", "2a", 0, 0, 0.4122], ["O", "2a", 0, 0, 0.2545], ["O", "4b", "1/3", "2/3", 0.1921], ["O", "6c", 0.2887, 0, 0.9587]], "relaxed_in": "r²SCAN", "starting_structure": "a measured one from the Crystallography Open Database"}, "ground_state": {"method": "r²SCAN", "program": "dft", "energy_above_hull_meV_per_atom": 0, "magnetic_order": "none"}, "notes_on_the_results": {"notes": ["The conductivity would be 4% higher without four-phonon scattering, and unchanged in the relaxation-time approximation.", "Our own correction for the longest sound waves, which phono3py's mesh samples poorly, gives 19% of the conductivity.", "The grains' walls are taken to scatter every phonon. The conductivity in grains includes 0.80 W/(m K) of tunnelling, which was calculated again with the walls' scattering added to the modes' widths. The values by axis within one grain include tunnelling.", "Tunnelling isn't calculated again for the mean values without four-phonon scattering and with one isotope of each element, but is held at 0.80 W/(m K).", "By the fitted force constants, the lowest optical mode at Γ is 143 cm⁻¹, moving the atoms mostly perpendicular to c, with 61% of its kinetic energy on O (54% on O3), 26% on Si and 13% on Li; and the lowest mode of the waves that double the cell, at A, is 85 cm⁻¹, moving the atoms mostly perpendicular to c, with 55% of its kinetic energy on O (30% on O3 and 17% on O2), 29% on Li (11% on Li3 and 10% on Li2) and 17% on Si. A mode can be low because its atoms are heavy, so these shares needn't show which atom is held most loosely.", "A separate calculation of its harmonic spectrum, by frozen waves, found no imaginary mode at its own wavevectors."]}, "run_times": {"this_property": ["Drawing of randomly displaced supercells: 3 s on 4 vCPUs (Intel Xeon).", "r²SCAN single point, 48 runs: from 6 s (90 atoms, 4 k-points) to 26 s (150 atoms, 2×2×2 k-mesh) on 16 vCPUs (AMD EPYC), summing to 10 min.", "r²SCAN single point, 4 runs (90 atoms, 3 k-points): 18 to 21 s each on 4 vCPUs (AMD EPYC), summing to 78 s.", "r²SCAN DFPT permittivity and Born charges with their ground state (30 atoms, 75 k-points, further k-points of its own for the field's response): 12 s on 16 vCPUs (AMD EPYC).", "phono3py and FourPhonon, phonon Boltzmann transport with three-phonon scattering and randomly sampled four-phonon processes, after a fit of force constants to given forces (30 atoms, 147 three-phonon q-points): 5.4 min on 16 vCPUs (AMD EPYC).", "Together these used 4.3 vCPU-hours."]}}